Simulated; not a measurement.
{"formula": "PbZnO3", "space_group": "R3c", "property": "band gap under pressure", "method": {"name": "r²SCAN, from cells of slightly less and more volume with the shape and atoms relaxed, at 0 K", "program": "dft", "known_error": "In our tests of r²SCAN on nine mostly stiff crystals without moments, the gap's dE/d ln V was on average 1.0 eV from the measured one and its dE/dP 7 meV per GPa, though a soft crystal's error per GPa can be many times that."}, "notes": ["The slopes leave out spin–orbit coupling, which can change them.", "The remaining notes are on the crystal's structure and ground state.", "The gap of an oxide of Zn, Cd, In or tetravalent Sn in r²SCAN is often half the real one."], "values": {"gap_slope_with_pressure_meV_per_GPa": 8.6, "gap_slope_with_log_volume_eV": -1.26, "least_direct_gap_slope_with_log_volume_eV": -1.26, "hydrostatic_bulk_modulus_GPa": 146}, "structure": {"cell": {"a": 5.429, "c": 14.352}, "sites": [["Pb", "6a", 0, 0, 0], ["Zn", "6a", 0, 0, 0.218], ["O", "18b", 0.042, 0.3595, 0.2749]], "relaxed_in": "r²SCAN", "starting_structure": "a calculated one from the Materials Project"}, "ground_state": {"method": "r²SCAN", "program": "dft", "energy_above_hull_meV_per_atom": 12, "band_gap_eV": 0.22, "band_gap_with_spin_orbit_eV": 0.22, "magnetic_order": "none"}, "notes_on_the_results": {"notes": ["With 1% less and more volume (steps of 0.01 in ln V), and the shape and atoms relaxed, the pressure changes by +1.50 and −1.43 GPa, which is a bulk modulus of 146 GPa. Each 1% of volume changes a by 0.25% and c by 0.51%.", "The r²SCAN gap changes by +13 meV when squeezed and by −13 meV when stretched, so dE/d ln V is −1.26 eV and dE/dP is 8.6 meV per GPa.", "The gap stays direct, so the least direct gap has nearly the same slope."]}, "run_times": {"this_property": ["r²SCAN relaxation in a fixed cell, 5 runs (10 atoms, 7×7×7 k-mesh): from 7 s (1 step) to 14 s (5 steps) on 16 vCPUs (AMD EPYC), summing to 51 s.", "r²SCAN single point with band energies, 3 runs (10 atoms, 6×6×6 k-mesh, bands at 111 k-points): 19 to 21 s each on 4 vCPUs (AMD EPYC), summing to 60 s.", "Together these used 18 vCPU-minutes."]}}